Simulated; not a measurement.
{"formula": "Sr2BiOsO6", "space_group": "C2/m", "property": "orbital make-up of the electronic states", "method": {"name": "r²SCAN, with Löwdin's projections of the states", "program": "our DFT code", "known_error": "In our tests on 61 crystals, our DFT code and VASP agreed within 0.05 eV on a centre and 1 point on a share nine times in ten, but another choice of orbitals often changes a share by 10 to 60% of itself, and typically moves a centre by 0.1 eV, or by 0.3 for an early metal's d and 0.7 for a metal's p."}, "notes": ["Our DFT code projects the states on free atoms' orbitals, made orthogonal by Löwdin's method, and our own script averages over energy, so counts and shares are approximate.", "A shell's centre is the mean energy of the middle 80% of its filled states, over all its element's atoms, and its marks are the means around their 10% and 90% points. Its count includes its share of the bonds, so a formally empty shell has one too.", "What a shell has below the lowest energy that is counted, as in the 2s bands of N, O and F, is left out, so its count can be short.", "Energies are from the valence-band top, and states are counted down to −12 eV, or −17 for Bi 6s. A shell may have gaps between its marks, so its centre is a mean and needn't be a level. Weight in a distant band can pull a mark far out, and the centre too.", "The shares of the highest filled and the lowest empty state are means over any states that are degenerate with them. Those within 0.3 eV can differ, since a flatter band nearby can outweigh that state.", "The rest of the states lies in shells that aren't named, such as most elements' outer s, or in no orbital, as between the atoms. Most metals' empty p shells aren't projected on, so their neighbours' counts and shares take in part of that weight.", "The empty d shell of Sr is projected on for the shares, and not for the counts.", "The d shell of Sr is wide enough to take in part of the neighbours' states, so its weight in the filled states can be too high.", "These states are calculated without spin–orbit coupling, which would split Bi 6p and Os 5d.", "The remaining notes are on the crystal's structure and ground state.", "With spin–orbit coupling a gap in r²SCAN is usually too narrow, so it needn't be nearer the real one than the gap without.", "The magnetic orders were compared without spin–orbit coupling, which is strong on Os, and can change which is lowest.", "r²SCAN can choose the wrong magnetic order, or give one to a crystal that really has none."], "caution": "The crystal's structure or ground state is in some doubt; see the notes after the results.", "values": {"filled_shells": {"Bi 6s": {"electrons_per_atom": 1.7, "centre_eV": -8.86, "lower_mark_eV": -10.9, "upper_mark_eV": -1.1}, "Bi 6p": {"electrons_per_atom": 1.3, "centre_eV": -5.2, "lower_mark_eV": -6.8, "upper_mark_eV": -2.4}, "Os 5d": {"electrons_per_atom": 5.3, "centre_eV": -4.3, "lower_mark_eV": -6.6, "upper_mark_eV": -0.2}, "O 2p": {"electrons_per_atom": 5.1, "centre_eV": -3.52, "lower_mark_eV": -6.2, "upper_mark_eV": -1.6}}, "shares_within_0.3_eV_of_the_valence_band_top_percent": {"O 2p": 46, "Os 5d": 45, "Sr 4d": 3, "Bi 6s": 2, "Bi 6p": 1, "the rest": 3}, "shares_within_0.3_eV_of_the_conduction_band_bottom_percent": {"Os 5d": 62, "O 2p": 21, "Bi 6p": 9, "Sr 4d": 3, "the rest": 5}, "shares_of_the_highest_filled_state_percent": {"O 2p": 53, "Os 5d": 37, "Bi 6s": 5, "Sr 4d": 2, "Bi 6p": 1, "the rest": 3}, "shares_of_the_lowest_empty_state_percent": {"Os 5d": 62, "O 2p": 15, "Bi 6p": 13, "Sr 4d": 3, "the rest": 7}}, "structure": {"cell": {"a": 10.041, "b": 5.844, "c": 5.959, "beta": 124.22}, "sites": [["Sr", "4i", 0.2446, 0, 0.7287], ["Bi", "2a", 0, 0, 0], ["Os", "2d", 0, 0.5, 0.5], ["O", "4i", 0.275, 0, 0.1768], ["O", "8j", 0.0569, 0.2646, 0.3312]], "relaxed_in": "r²SCAN", "starting_structure": "a calculated one, made by putting other elements into a structure from the Materials Project or the Crystallography Open Database and relaxing it with the learned potential PET-OMat"}, "ground_state": {"method": "r²SCAN", "program": "our DFT code", "energy_above_hull_meV_per_atom": 29, "magnetic_order": "antiferromagnetic"}, "notes_on_the_results": {"notes": ["The remaining notes are on the crystal's structure and ground state.", "Without a U, the gap in r²SCAN of a compound with moments on an open d shell can be several times too narrow."]}, "run_times": {"this_property": ["Our DFT code, r²SCAN single point with density of states, 2 runs (20 atoms, 75 k-points, 700-point k-mesh for the density of states, spin-polarised): 2.4 to 2.8 min each on 16 vCPUs (Intel Xeon).", "Of these, the runs added for the analysis of the shells (methods run: r²SCAN) used 45 vCPU-minutes.", "Of these, the runs added for the analysis of the band edges (methods run: r²SCAN) used 38 vCPU-minutes.", "A calculation may also rest on runs that weren't added for it."]}}